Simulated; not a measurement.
{"material": "monolayer WSSe (Se side down) on AuAl₂(111)", "family": "contacts to monolayer semiconductors", "design": {"channel": "Se-down-WSSe", "contact": "AuAl2", "face": null}, "system": "monolayer WSSe (Se side down) on AuAl₂(111)", "channel": "WSSe (Se side down)", "contact": "AuAl₂", "contact_structure": "fluorite", "contact_face": "(111)", "method": "One unstrained sheet on a slab of the contact, relaxed in r²SCAN+rVV10 by our DFT code, with 0.1 eV of Gaussian smearing, from a structure that the learned potential PET-MAD had chosen and relaxed. The free sheet's HSE06 band edges, with spin–orbit shifts from r²SCAN in VASP, are placed by the electrostatic potential at the sheet's innermost atoms. The values are the cells' weighted mean.", "check_against_measurements": {"summary": "Against published spectra of 18 monolayers on clean conductors (such as those of Bruix et al.), hole barriers were 0.20 eV off (root mean square, and 0.64 at worst), and the change from one channel to another 0.13 eV off, while three monolayer transistors' electron barriers (Xing et al. and Liu et al.) were 0.16 to 0.63 eV under the calculated ones. The change from one contact to another is much less sure: in those spectra it was 0.23 eV off, no better than predicting no change (0.20), and in devices, mostly of thicker flakes that were calculated as one sheet, it was 0.34 eV off against 0.42, a gain that rests on one laboratory's series, with only 5 of 14 large calculated changes measured at half their size or more. One more measured contact gave no result, as its relaxation didn't settle. A later comparison, with one spectrum each of MoSSe, WSSe, PtTe₂, phosphorene, arsenene and PbI₂ (such as that of Sakano et al.), was worse: their hole barriers were 0.38 eV off (0.73 for phosphorene), and a change of channel 0.41 eV, against 0.73 for predicting none. Beyond those, only the dichalcogenides of Mo and W, PtSe₂, InSe and GaSe were compared. The other properties, the metallic compounds and most of the other contacts weren't.", "properties": {"electron barrier": {"bar": "missed, with an error of 0.23 eV in a change of contact in spectra, against 0.20 for predicting no change, though it met the bar in devices and, over all the spectra, for a change of channel", "least_change_taken_as_resolved": "0.45 eV"}, "hole barrier": {"bar": "missed, with an error of 0.23 eV in a change of contact in spectra, against 0.20 for predicting no change, though it met the bar in devices and, over all the spectra, for a change of channel", "least_change_taken_as_resolved": "0.45 eV"}}, "failed": {"a barrier's change between two contacts, against spectra": "an error in a change of 0.23 eV, against a bar of 0.40 and 0.20 for predicting no change, though it beat that against devices"}}, "limits": "This is an ideal, clean and static contact to an undoped sheet, unlike a metal that is evaporated straight onto one. The free sheet's edges are moved rigidly, which leaves out the contact's screening of the gap and the mixing of their states. Barriers read from transistors can be far lower. Only pure Fe, Co and Ni have spin, and no charge density wave is looked for. The sheet can shift one thin slab's work function by up to about 0.3 eV.", "notes": ["its edges are moved with the potential at its middle, so once carriers enter a band that lies on one side, the barriers can be off by about 0.3 eV"], "definitions": "The electron barrier is the sheet's conduction edge less the Fermi level, and the hole barrier the Fermi level less its valence edge. The spacing is between the two facing planes of atoms. The work of separation parts the two without letting either relax.", "free_sheet": {"structure": "Janus 2H", "lattice_A": [3.233, 3.233], "ionisation_energy_eV": 5.216, "electron_affinity_eV": 3.286}, "values": {"electron_barrier_eV": 0.855, "hole_barrier_eV": 1.075, "work_function_of_slab_underside_eV": 4.419, "vacuum_level_change_on_adding_sheet_eV": 0.455, "rigid_work_of_separation_J_per_m2": 0.489, "spacing_between_outer_planes_A": 2.756}, "cells": [{"contact_thickness": "9 planes", "contact_strains": [0.0087, 0.0087], "area_A2": 63.36, "weight": 0.5, "values": {"electron_barrier_eV": 0.787, "hole_barrier_eV": 1.143, "work_function_of_slab_underside_eV": 4.335, "vacuum_level_change_on_adding_sheet_eV": 0.47, "rigid_work_of_separation_J_per_m2": 0.517, "spacing_between_outer_planes_A": 2.716}, "largest_force_eV_per_A": 0.016, "structure_from_learned_potential": {"cell_A": [[-1.616, 8.4, 0.0], [-6.466, -5.6, 0.0], [0.0, 0.0, 28.114]], "symbols": ["W", "S", "Se", "W", "S", "Se", "W", "S", "Se", "W", "S", "Se", "W", "S", "Se", "W", "S", "Se", "W", "S", "Se", "Al", "Al", "Al", "Al", "Au", "Au", "Au", "Au", "Al", "Al", "Al", "Al", "Al", "Al", "Al", "Al", "Au", "Au", "Au", "Au", "Al", "Al", "Al", "Al", "Al", "Al", "Al", "Al", "Au", "Au", "Au", "Au", "Al", "Al", "Al", "Al"], "positions_A": [[-8.897, 0.453, 19.517], [-8.899, 2.305, 21.073], [-8.858, 2.344, 17.842], [-10.512, 3.249, 19.536], [-10.524, 5.109, 21.084], [-10.516, 5.106, 17.851], [-7.265, 3.254, 19.566], [-7.281, 5.118, 21.114], [-7.28, 5.118, 17.897], [-8.903, 6.037, 19.566], [-8.908, 7.926, 21.073], [-8.894, 7.874, 17.844], [-4.045, 3.255, 19.536], [-4.035, 5.124, 21.073], [-4.086, 5.14, 17.842], [-5.673, 6.066, 19.566], [-5.667, 7.932, 21.084], [-5.672, 7.927, 17.849], [-7.284, 8.852, 19.536], [-7.267, 10.713, 21.084], [-7.267, 10.722, 17.851], [-0.82, 4.244, 15.182], [-4.047, 1.398, 15.204], [-0.041, -0.032, 15.181], [-3.193, -2.818, 15.185], [-2.452, -0.485, 14.487], [-5.662, -3.27, 14.553], [-3.212, 3.717, 14.488], [-6.473, 0.957, 14.486], [-1.614, 1.849, 13.682], [-4.872, -0.934, 13.682], [-2.431, 6.064, 13.664], [-5.651, 3.279, 13.682], [-6.466, 0.933, 11.895], [-3.233, 3.733, 11.895], [-5.658, -3.266, 11.895], [-2.425, -0.467, 11.895], [-1.616, 1.867, 11.072], [-4.85, -0.933, 11.072], [-2.425, 6.066, 11.072], [-5.658, 3.266, 11.072], [-0.808, 4.2, 10.191], [-4.041, 1.4, 10.191], [0.0, 0.0, 10.191], [-3.233, -2.8, 10.191], [-5.658, 3.266, 8.475], [-2.425, 6.066, 8.475], [-4.85, -0.933, 8.475], [-1.616, 1.867, 8.475], [-0.808, 4.2, 7.57], [-4.041, 1.4, 7.57], [0.0, 0.0, 7.57], [-3.233, -2.8, 7.57], [-6.466, 0.933, 7.0], [-3.233, 3.733, 7.0], [-5.658, -3.266, 7.0], [-2.425, -0.467, 7.0]]}, "structure_after_dft": {"cell_A": [[-1.616, 8.4, 0.0], [-6.466, -5.6, 0.0], [0.0, 0.0, 28.114]], "symbols": ["W", "S", "Se", "W", "S", "Se", "W", "S", "Se", "W", "S", "Se", "W", "S", "Se", "W", "S", "Se", "W", "S", "Se", "Al", "Al", "Al", "Al", "Au", "Au", "Au", "Au", "Al", "Al", "Al", "Al", "Al", "Al", "Al", "Al", "Au", "Au", "Au", "Au", "Al", "Al", "Al", "Al", "Al", "Al", "Al", "Al", "Au", "Au", "Au", "Au", "Al", "Al", "Al", "Al"], "positions_A": [[-8.893, 0.458, 19.528], [-8.894, 2.311, 21.077], [-8.865, 2.35, 17.841], [-10.51, 3.254, 19.552], [-10.519, 5.114, 21.092], [-10.51, 5.114, 17.847], [-7.266, 3.269, 19.581], [-7.277, 5.124, 21.126], [-7.277, 5.124, 17.887], [-8.889, 6.042, 19.581], [-8.905, 7.931, 21.077], [-8.886, 7.887, 17.84], [-4.041, 3.259, 19.552], [-4.032, 5.131, 21.077], [-4.08, 5.136, 17.841], [-5.676, 6.062, 19.581], [-5.665, 7.937, 21.093], [-5.669, 7.929, 17.847], [-7.28, 8.859, 19.552], [-7.263, 10.721, 21.093], [-7.268, 10.728, 17.847], [-0.823, 4.234, 15.142], [-4.047, 1.395, 15.109], [-0.037, -0.034, 15.143], [-3.2, -2.818, 15.142], [-2.447, -0.483, 14.423], [-5.664, -3.273, 14.498], [-3.222, 3.719, 14.422], [-6.473, 0.946, 14.423], [-1.608, 1.846, 13.713], [-4.875, -0.943, 13.714], [-2.43, 6.061, 13.702], [-5.658, 3.28, 13.713], [-6.466, 0.933, 11.865], [-3.233, 3.733, 11.865], [-5.658, -3.266, 11.865], [-2.425, -0.467, 11.865], [-1.616, 1.867, 11.083], [-4.85, -0.933, 11.083], [-2.425, 6.066, 11.083], [-5.658, 3.266, 11.083], [-0.808, 4.2, 10.238], [-4.041, 1.4, 10.238], [0.0, 0.0, 10.238], [-3.233, -2.8, 10.238], [-5.658, 3.266, 8.445], [-2.425, 6.066, 8.445], [-4.85, -0.933, 8.445], [-1.616, 1.867, 8.445], [-0.808, 4.2, 7.668], [-4.041, 1.4, 7.668], [0.0, 0.0, 7.668], [-3.233, -2.8, 7.668], [-6.466, 0.933, 7.012], [-3.233, 3.733, 7.012], [-5.658, -3.266, 7.012], [-2.425, -0.467, 7.012]]}}, {"contact_thickness": "12 planes", "contact_strains": [0.0087, 0.0087], "area_A2": 63.36, "weight": 0.5, "values": {"electron_barrier_eV": 0.923, "hole_barrier_eV": 1.007, "work_function_of_slab_underside_eV": 4.504, "vacuum_level_change_on_adding_sheet_eV": 0.44, "rigid_work_of_separation_J_per_m2": 0.461, "spacing_between_outer_planes_A": 2.796}, "largest_force_eV_per_A": 0.009, "structure_from_learned_potential": {"cell_A": [[-1.616, 8.4, 0.0], [-6.466, -5.6, 0.0], [0.0, 0.0, 31.572]], "symbols": ["W", "S", "Se", "W", "S", "Se", "W", "S", "Se", "W", "S", "Se", "W", "S", "Se", "W", "S", "Se", "W", "S", "Se", "Al", "Al", "Al", "Al", "Au", "Au", "Au", "Au", "Al", "Al", "Al", "Al", "Al", "Al", "Al", "Al", "Au", "Au", "Au", "Au", "Al", "Al", "Al", "Al", "Al", "Al", "Al", "Al", "Au", "Au", "Au", "Au", "Al", "Al", "Al", "Al", "Al", "Al", "Al", "Al", "Au", "Au", "Au", "Au", "Al", "Al", "Al", "Al"], "positions_A": [[-11.332, -3.74, 23.025], [-11.326, -1.874, 24.542], [-11.33, -1.879, 21.308], [-12.942, -0.954, 22.994], [-12.926, 0.907, 24.542], [-12.925, 0.915, 21.309], [-9.705, -0.958, 22.994], [-9.717, 0.902, 24.542], [-9.709, 0.899, 21.309], [-11.321, 1.849, 22.995], [-11.311, 3.718, 24.532], [-11.362, 3.733, 21.3], [-6.457, -0.952, 23.024], [-6.474, 0.912, 24.572], [-6.472, 0.912, 21.355], [-8.097, 1.831, 23.025], [-8.101, 3.719, 24.531], [-8.087, 3.668, 21.302], [-9.707, 4.646, 22.975], [-9.708, 6.498, 24.531], [-9.668, 6.537, 21.3], [-0.849, 4.166, 18.643], [-4.001, 1.38, 18.643], [-0.012, 0.043, 18.643], [-3.238, -2.804, 18.667], [-2.405, -0.485, 17.95], [-5.664, -3.245, 17.949], [-3.26, 3.713, 17.949], [-6.471, 0.928, 18.017], [-1.622, 1.862, 17.128], [-4.844, -0.922, 17.145], [-2.422, 6.046, 17.145], [-5.681, 3.264, 17.145], [-6.466, 0.933, 15.351], [-3.233, 3.733, 15.351], [-5.658, -3.266, 15.351], [-2.425, -0.467, 15.351], [-1.616, 1.867, 14.534], [-4.85, -0.933, 14.534], [-2.425, 6.066, 14.534], [-5.658, 3.266, 14.534], [-0.808, 4.2, 13.656], [-4.041, 1.4, 13.656], [0.0, 0.0, 13.656], [-3.233, -2.8, 13.656], [-5.658, 3.266, 11.928], [-2.425, 6.066, 11.928], [-4.85, -0.933, 11.928], [-1.616, 1.867, 11.928], [-0.808, 4.2, 11.062], [-4.041, 1.4, 11.062], [0.0, 0.0, 11.062], [-3.233, -2.8, 11.062], [-6.466, 0.933, 10.202], [-3.233, 3.733, 10.202], [-5.658, -3.266, 10.202], [-2.425, -0.467, 10.202], [-3.233, -2.8, 8.472], [0.0, 0.0, 8.472], [-4.041, 1.4, 8.472], [-0.808, 4.2, 8.472], [-6.466, 0.933, 7.57], [-3.233, 3.733, 7.57], [-5.658, -3.266, 7.57], [-2.425, -0.467, 7.57], [-5.658, 3.266, 7.0], [-2.425, 6.066, 7.0], [-4.85, -0.933, 7.0], [-1.616, 1.867, 7.0]]}, "structure_after_dft": {"cell_A": [[-1.616, 8.4, 0.0], [-6.466, -5.6, 0.0], [0.0, 0.0, 31.572]], "symbols": ["W", "S", "Se", "W", "S", "Se", "W", "S", "Se", "W", "S", "Se", "W", "S", "Se", "W", "S", "Se", "W", "S", "Se", "Al", "Al", "Al", "Al", "Au", "Au", "Au", "Au", "Al", "Al", "Al", "Al", "Al", "Al", "Al", "Al", "Au", "Au", "Au", "Au", "Al", "Al", "Al", "Al", "Al", "Al", "Al", "Al", "Au", "Au", "Au", "Au", "Al", "Al", "Al", "Al", "Al", "Al", "Al", "Al", "Au", "Au", "Au", "Au", "Al", "Al", "Al", "Al"], "positions_A": [[-11.334, -3.744, 23.104], [-11.325, -1.87, 24.618], [-11.329, -1.879, 21.374], [-12.939, -0.946, 23.078], [-12.923, 0.916, 24.618], [-12.929, 0.924, 21.375], [-9.704, -0.952, 23.078], [-9.712, 0.908, 24.617], [-9.702, 0.908, 21.374], [-11.316, 1.853, 23.078], [-11.308, 3.724, 24.603], [-11.353, 3.729, 21.366], [-6.459, -0.939, 23.105], [-6.471, 0.918, 24.648], [-6.47, 0.918, 21.413], [-8.084, 1.836, 23.104], [-8.098, 3.724, 24.602], [-8.079, 3.684, 21.366], [-9.704, 4.651, 23.055], [-9.704, 6.505, 24.603], [-9.678, 6.541, 21.366], [-0.837, 4.175, 18.59], [-4.007, 1.386, 18.591], [-0.007, 0.035, 18.594], [-3.233, -2.801, 18.548], [-2.41, -0.474, 17.867], [-5.659, -3.252, 17.867], [-3.246, 3.723, 17.867], [-6.466, 0.932, 17.929], [-1.617, 1.865, 17.107], [-4.847, -0.919, 17.116], [-2.413, 6.056, 17.116], [-5.673, 3.261, 17.116], [-6.466, 0.933, 15.303], [-3.233, 3.733, 15.303], [-5.658, -3.266, 15.303], [-2.425, -0.467, 15.303], [-1.616, 1.867, 14.481], [-4.85, -0.933, 14.481], [-2.425, 6.066, 14.481], [-5.658, 3.266, 14.481], [-0.808, 4.2, 13.655], [-4.041, 1.4, 13.655], [0.0, 0.0, 13.655], [-3.233, -2.8, 13.655], [-5.658, 3.266, 11.871], [-2.425, 6.066, 11.871], [-4.85, -0.933, 11.871], [-1.616, 1.867, 11.871], [-0.808, 4.2, 11.059], [-4.041, 1.4, 11.059], [0.0, 0.0, 11.059], [-3.233, -2.8, 11.059], [-6.466, 0.933, 10.204], [-3.233, 3.733, 10.204], [-5.658, -3.266, 10.204], [-2.425, -0.467, 10.204], [-3.233, -2.8, 8.434], [0.0, 0.0, 8.434], [-4.041, 1.4, 8.434], [-0.808, 4.2, 8.434], [-6.466, 0.933, 7.618], [-3.233, 3.733, 7.618], [-5.658, -3.266, 7.618], [-2.425, -0.467, 7.618], [-5.658, 3.266, 6.953], [-2.425, 6.066, 6.953], [-4.85, -0.933, 6.953], [-1.616, 1.867, 6.953]]}}], "notes_on_the_results": {"notes": ["the sheet is polar, so its ionisation energy and affinity are those of the side that faces the contact; on the free sheet's far side the vacuum level differs from that side's by +0.71 eV, in r²SCAN"]}, "run_times": ["starting structure from the learned potential PET-MAD, 2 runs (57 to 69 atoms): 24 to 41 s each on 16 vCPUs (AMD EPYC, Intel Xeon).", "r²SCAN+rVV10 relaxation in our DFT code, 2 runs (57 to 69 atoms): 195 to 298 s each on 16 vCPUs (AMD EPYC).", "r²SCAN+rVV10 single point in our DFT code (57 atoms): 120 s on 16 vCPUs (AMD EPYC).", "r²SCAN+rVV10 single points on the whole and its two parts in our DFT code, 2 runs (57 to 69 atoms): 110 to 196 s each on 16 vCPUs (AMD EPYC).", "r²SCAN+rVV10 single point in our DFT code (69 atoms): 84 s on 60 vCPUs (AMD EPYC)."]}